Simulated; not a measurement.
{"formula": "TlFeOsO6", "space_group": "P312", "property": "orbital make-up of the electronic states", "method": {"name": "r²SCAN+U (U = 2.5 eV on Fe), with Löwdin's projections of the states", "program": "our DFT code", "known_error": "In our tests on eleven compounds of Cr to Ni, VASP's U, which acts on other orbitals than our DFT code's, gave the d states 1 to 9 points more of the valence edge, in one made the lowest empty state another band's, and moved the d states' centre up by up to 0.4 eV and the anion's p down by up to 0.6 in the five where those were compared, while another choice of orbitals often changes a share by 10 to 60% of itself."}, "notes": ["Our DFT code projects the states on free atoms' orbitals, made orthogonal by Löwdin's method, and our own script averages over energy, so counts and shares are approximate.", "A shell's centre is the mean energy of the middle 80% of its filled states, over all its element's atoms, and its marks are the means around their 10% and 90% points. Its count includes its share of the bonds, so a formally empty shell has one too.", "What a shell has below the lowest energy that is counted, as in the 2s bands of N, O and F, is left out, so its count can be short.", "Energies are from the Fermi level, and states are counted down to −12 eV, or −17 for Tl 6s. A shell may have gaps between its marks, so its centre is a mean and needn't be a level. Weight in a distant band can pull a mark far out, and the centre too.", "The U lowers the filled states of the shell that it acts on and raises the empty ones, so these figures depend on its size.", "Densities of states are of both spins, and are converged to about 5%, except beside narrow peaks and in dips. Those at the Fermi level are averaged over about 0.1 eV, so beside a steep edge they take in its tail.", "The rest of the states lies in shells that aren't named, such as most elements' outer s, or in no orbital, as between the atoms. Most metals' empty p shells aren't projected on, so their neighbours' counts and shares take in part of that weight.", "These states are calculated without spin–orbit coupling, which would split Os 5d and Tl 6p.", "The remaining notes are on the crystal's structure and ground state.", "The magnetic orders were compared without spin–orbit coupling, which is strong on Os, and can change which is lowest.", "r²SCAN+U can choose the wrong magnetic order, or give one to a crystal that really has none."], "caution": "The crystal's structure or ground state is in some doubt; see the notes after the results.", "structure": {"cell": {"a": 5.178, "c": 4.699}, "sites": [["Tl", "1a", 0, 0, 0], ["Fe", "1d", "1/3", "2/3", 0.5], ["Os", "1f", "2/3", "1/3", 0.5], ["O", "6l", 0.3749, 0.0125, 0.7244]], "relaxed_in": "r²SCAN+U (U = 2.5 eV on Fe)", "starting_structure": "a calculated one from the Alexandria database"}, "values": {"filled_shells": {"Tl 6s": {"electrons_per_atom": 0.9, "centre_eV": -6.08, "lower_mark_eV": -8.4, "upper_mark_eV": -1.1}, "Tl 6p": {"electrons_per_atom": 0.6, "centre_eV": -4.93, "lower_mark_eV": -7.4, "upper_mark_eV": -1.9}, "Fe 3d": {"electrons_per_atom": 5.6, "centre_eV": -6.55, "lower_mark_eV": -8.0, "upper_mark_eV": -2.6}, "Os 5d": {"electrons_per_atom": 5.0, "centre_eV": -5.38, "lower_mark_eV": -7.7, "upper_mark_eV": -0.5}, "O 2p": {"electrons_per_atom": 4.9, "centre_eV": -4.04, "lower_mark_eV": -7.3, "upper_mark_eV": -1.8}}, "states_at_the_fermi_level_per_eV_per_atom": 0.35, "mean_states_per_eV_per_atom_in_ranges_from_the_fermi_level": {"−1.5 to 0 eV": 0.27, "−0.3 to 0 eV": 0.3, "0 to 0.3 eV": 0.49, "0 to 1.5 eV": 0.36}, "shares_at_the_fermi_level_percent": {"O 2p": 46, "Os 5d": 42, "Tl 6s": 4, "Fe 3d": 4, "Tl 6p": 1, "the rest": 3}, "states_at_the_fermi_level_per_eV_per_atom_of_its_element": {"Tl 6s": 0.12, "Tl 6p": 0.034, "Fe 3d": 0.12, "Os 5d": 1.33, "O 2p": 0.24}}, "ground_state": {"method": "r²SCAN+U", "program": "our DFT code", "energy_above_hull_meV_per_atom": 92, "magnetic_order": "ferrimagnetic"}, "notes_on_the_results": {"notes": ["Within 1.5 eV of the Fermi level the density of states, per eV and atom and averaged over about 0.1 eV, is highest (0.58) at +1.30 eV. Within 1.5 eV of the Fermi level it is lowest (0.11) at −0.85 eV.", "The remaining notes are on the crystal's structure and ground state.", "The electrons with a U may settle in several states, and this is the lowest that a search found in this cell.", "The crystal comes out as a metal with its U, which suits insulators: a U favours moments, and an order of charges or orbitals that would open a gap can be missed."]}, "run_times": {"this_property": ["Our DFT code, r²SCAN+U single point with density of states (9 atoms, 8×8×8 k-mesh, 3,150-point k-mesh for the density of states, spin-polarised): 63 s on 16 vCPUs (Intel Xeon)."]}}